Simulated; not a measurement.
{"formula": "ScAg3Zn4", "space_group": "P4/mmm", "property": "orbital make-up of the electronic states", "method": {"name": "r²SCAN, with Löwdin's projections of the states", "program": "our DFT code", "known_error": "In our tests on 61 crystals, our DFT code and VASP agreed within 0.05 eV on a centre and 1 point on a share nine times in ten, but another choice of orbitals often changes a share by 10 to 60% of itself, and typically moves a centre by 0.1 eV, or by 0.3 for an early metal's d and 0.7 for a metal's p."}, "notes": ["Our DFT code projects the states on free atoms' orbitals, made orthogonal by Löwdin's method, and our own script averages over energy, so counts and shares are approximate.", "A shell's centre is the mean energy of the middle 80% of its filled states, over all its element's atoms, and its marks are the means around their 10% and 90% points. Its count includes its share of the bonds, so a formally empty shell has one too.", "In our tests against measurement (in arXiv:1505.05245 and arXiv:2007.11150), r²SCAN put the d states of Zn and Cd 1.6 to 3.2 eV too high.", "Energies are from the Fermi level, and states are counted down to −12 eV, or −17 for Sc 3d and Zn 3d. A shell may have gaps between its marks, so its centre is a mean and needn't be a level. Weight in a distant band can pull a mark far out, and the centre too.", "Densities of states are of both spins, and are converged to about 5%, except beside narrow peaks and in dips. Those at the Fermi level are averaged over about 0.1 eV, so beside a steep edge they take in its tail.", "The d shell of Sc is wide enough to take in part of the neighbours' states, so its weight in the filled states and at the Fermi level can be too high."], "caution": "Some of these results are doubtful; see the notes after them.", "values": {"filled_shells": {"Sc 3d": {"electrons_per_atom": 2.4, "centre_eV": -1.66, "lower_mark_eV": -5.9, "upper_mark_eV": -0.2}, "Ag 4d": {"electrons_per_atom": 9.8, "centre_eV": -5.28, "lower_mark_eV": -6.7, "upper_mark_eV": -4.4}, "Zn 3d": {"electrons_per_atom": 10.0, "centre_eV": -7.66, "lower_mark_eV": -7.9, "upper_mark_eV": -7.0}}, "states_at_the_fermi_level_per_eV_per_atom": 0.35, "mean_states_per_eV_per_atom_in_ranges_from_the_fermi_level": {"−1.5 to 0 eV": 0.39, "−0.3 to 0 eV": 0.34, "0 to 0.3 eV": 0.36, "0 to 1.5 eV": 0.34}, "shares_at_the_fermi_level_percent": {"Sc 3d": 45, "Ag 4d": 5, "Zn 3d": 1, "the rest": 49}, "states_at_the_fermi_level_per_eV_per_atom_of_its_element": {"Sc 3d": 1.26, "Ag 4d": 0.045, "Zn 3d": 0.007}}, "structure": {"cell": {"a": 4.471, "c": 6.48}, "sites": [["Sc", "1a", 0, 0, 0], ["Ag", "1b", 0, 0, 0.5], ["Ag", "1c", 0.5, 0.5, 0], ["Ag", "1d", 0.5, 0.5, 0.5], ["Zn", "4i", 0, 0.5, 0.2627]], "relaxed_in": "r²SCAN", "starting_structure": "a calculated one from the Alexandria database"}, "ground_state": {"method": "r²SCAN", "program": "our DFT code", "energy_above_hull_meV_per_atom": 80, "magnetic_order": "none"}, "notes_on_the_results": {"notes": ["Within 1.5 eV of the Fermi level the density of states, per eV and atom and averaged over about 0.1 eV, is highest (0.44) at −1.20 eV. It stays above half of that from −2.98 to +1.13 eV, which reaches beyond those 1.5 eV. Within 1.5 eV of the Fermi level it is lowest (0.21) at +1.20 eV.", "The rest of the states lies in shells that aren't named, such as most elements' outer s, or in no orbital, as between the atoms. At the Fermi level it is so large that the named shells are a poor description. Most metals' empty p shells aren't projected on, so their neighbours' counts and shares take in part of that weight.", "The remaining notes are on the crystal's structure and ground state.", "The crystal's relaxation began in space group Pmma with 16 atoms in the primitive cell, and ended within 0.03 Å of the higher symmetry of space group P4/mmm."]}, "run_times": {"this_property": ["Our DFT code, r²SCAN single point with density of states (8 atoms, 384 k-points, 2,250-point k-mesh for the density of states): 21 s on 16 vCPUs (Intel Xeon)."]}}